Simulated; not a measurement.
{"film": "amorphous In–Ga oxide (In:Ga = 1:2)", "defect": "one added H", "method": "Plane-wave PAW DFT in VASP 6.6.1, with the potentials In_d, Ga_d_GW, Zn, O and H, at 450 eV, in a periodic amorphous cell of about 72 metal atoms, made self-consistent at the one k-point (¼, ¼, ¼). Each run begins with a rough one in PBEsol, which in a charged cell gives a BRMIX warning, as it starts from neutral atoms. Every run is a single point at a structure that r²SCAN relaxed in our DFT code, in a cell that a learned potential had quenched. A defect's structure is a minimum from a search about one site. It needn't be the lowest there, nor its charge the stable one. The cell has one defect for about 100 O, and a uniform background cancels any charge. Its O are matched to the perfect film's by the least movement, which also names any vacant site, and a distance from the defect is from the nearest of that site and its H. r²SCAN and LAK are meta-GGAs, and HSE06 is a screened hybrid. A shift is a core electron's binding energy, as XPS sees it, less its element's mean in the perfect cell. An initial-state shift has no hole, and is that of the depth of r²SCAN's 1s level, for the metals too. A shift with the hole comes from the cost in total energy of taking an electron from one atom's O 1s, In 3d, Ga 2p or Zn 2p shell and out of the cell, while the valence electrons relax, without spin, and the atoms and the other core electrons are held. That cost less the 1s level's depth is set against its mean over eight O, or two atoms of that metal, drawn at random from the perfect cell, and the difference is added to the initial-state shift. A defect's cell is aligned with the perfect one on the levels of the half of the atoms that lie furthest from the defect. The atoms described are any hydroxyl's O, the nearest metal to any H on metal and, where electrons are trapped, the nearby metal or pair of metals whose spheres gain most s electrons in r²SCAN. Beside an H, those must also match the metals that hold the electrons in our DFT code. If that leaves no O or no metal, the most changed one is added, which is that within 4 Å whose 1s level the defect moves most, up or down. In, Ga and Zn count as bonded to O within 2.65, 2.35 and 2.5 Å, and to H within 2.45, 2.2 and 2.25, and H to O within 1.3.", "film's_making": "The film is modelled by 8 cubic, periodic and stoichiometric cells of 180 atoms, with no surface and no hydrogen of their own. A learned potential cooled each from a melt, at 10 K/ps from 1,900 to 700 K, at no pressure. r²SCAN relaxed the cells to zero pressure, though a cube keeps a shear stress of about 1 GPa, and aged them: it put a vacancy (neutral, and +2) or a proton at each O, or a hydride beside each metal atom, relaxed, undid that and relaxed again, and kept any form that was over 0.04 eV lower with no O–O or metal–metal bond. A wider search can still find lower ones. A sputtered or ALD film isn't made so, and its structure may differ.", "known_errors": "An initial-state shift can have the wrong sign beside a defect: in our first 450 or so defects, r²SCAN's hole added 0.4 to 1.0 eV at a hydroxyl, and took 0.3 to 1.0 eV from a metal with trapped electrons, 0.2 ± 0.1 from a hydride's metal and 0.1 ± 0.2 from an O beside a vacancy. Beside a charged defect that was alone, with no free carriers, the shifts would be roughly 0.2 eV higher for each positive charge and lower for each negative one, which can be 100% of them, and that isn't added. The few drawn atoms leave the zero of the shifts with a hole unsure by about 0.04 eV, or 8% of a shift of 0.5 eV. In five defects' cells, a cutoff of 600 eV or four k-points moved r²SCAN's shifts by at most 0.01 eV, or 2% of their mean size. Between gases, such shifts were within about 5% of those of PySCF with all electrons, though each metal had only two or three gases. No larger cell was tried, and no second code has repeated a film.", "lab_check": "Against hydroxyls' measured O 1s shifts in eight crystalline hydroxides and oxyhydroxides, r²SCAN's were 14% (0.16 eV) off on average, mostly too small, which passes our bar of 25%. LAK's and HSE06's were 12% off. In amorphous InGaZnO₄, ZnGa₂O₄ and ZnAl₂O₄, seven separations of O 1s from a metal's line, less the same in that metal's own oxide, were 92% (0.23 eV) off in r²SCAN, which misses that bar, though the sources themselves scatter by 0.1 to 0.3 eV. The shifts of metal–metal bonds in GaSe and InSe had the right sign and were 33% too small, but are too few for a test. No shift at a vacancy or a hydride was checked.", "series": "XPS shifts: added H atoms in amorphous In–Ga oxide (In:Ga = 1:2)", "cell": {"name": "cell 1, site 165", "atoms_with_no_defect": "In24 Ga48 O108", "side_Å": 13.02, "film's_density_g/cm³": 5.82}, "charge": "−1", "hydrogen_is": "H on metal", "atoms_within_4_Å_of_the_defect_or_described_below,_by_their_numbers_in_this_cell,_xyz_in_Å": "H 180: 0.00 0.00 0.00; Ga 30: -0.45 -0.79 -1.25; Ga 70: 1.09 -0.09 1.92; O 156: 2.04 0.95 0.70; O 82: -0.23 -1.34 2.28; O 103: -2.40 -1.19 -0.60; O 139: 1.16 -0.91 -2.38; O 129: -1.37 0.61 -2.38; Ga 34: 2.06 1.66 -0.99; O 165: -0.95 2.82 -0.08; O 163: 0.22 1.47 2.63; O 126: -0.49 -2.65 -1.45; Ga 36: -2.14 1.96 1.02; O 120: -2.30 0.61 2.24; O 162: 2.19 -2.00 1.62; O 141: 1.03 2.27 -2.40; O 100: -3.42 1.37 -0.19; Ga 32: -3.06 -0.35 -2.09; In 17: -1.15 2.79 -2.23; In 1: 1.45 2.95 1.89; In 12: -3.70 -0.47 1.00; Ga 71: -1.78 -0.82 3.37; Ga 56: 0.58 -2.99 2.45; O 102: 1.97 3.37 -0.14", "about_this_form": ["This form came from a search for H on metal, which usually isn't the lowest at this charge: in r²SCAN a hydroxyl beside a metal–metal bond is often lower.", "The film doesn't go back once this defect is undone, so its changes include a lasting rearrangement."], "atoms": [{"line": "O 1s of atom 156", "is": "the most changed O within 4 Å", "neighbours_(and_how_many_O_each_metal_has)": "Ga at 1.84 Å (4 O), Ga at 1.86 Å (5 O), In at 2.40 Å (6 O)", "from_the_defect_Å": 2.36, "in_the_perfect_film": "Ga at 1.88 Å (5 O), Ga at 1.93 Å (5 O), Ga at 1.94 Å (5 O)", "moved_from_there_Å": 1.53, "initial-state_shift_in_r²SCAN_eV": -0.47, "of_which_the_change_from_the_perfect_film_eV": -0.74, "shift_with_the_hole_eV": {"r²SCAN": -0.47, "LAK": -0.49, "HSE06": -0.49}}, {"line": "Ga 2p of atom 30", "is": "the nearest metal to an H on metal", "neighbours": "O at 1.87, 1.97, 2.03 and 2.10 Å; H at 1.55 Å; nearest metal Ga at 2.78 Å", "from_the_defect_Å": 1.55, "in_the_perfect_film": "O at 1.87, 1.93, 1.94, 1.98 and 2.07 Å; nearest metal Ga at 2.82 Å", "moved_from_there_Å": 0.19, "initial-state_shift_in_r²SCAN_eV": -0.35, "of_which_the_change_from_the_perfect_film_eV": -0.35, "shift_with_the_hole_eV": {"r²SCAN": -0.53, "LAK": -0.52, "HSE06": -0.57}}], "other_atoms_within_4_Å": {"columns": "the atom (and its neighbours), its distance from the defect in Å, its initial-state shift in r²SCAN, and the change in that from the perfect film, in eV", "rows": ["Ga 70 (5 O) 2.21 -0.21 -0.21", "O 82 (Ga3) 2.65 -0.24 0.00", "O 103 (In2Ga2) 2.75 -0.63 -0.23", "O 139 (InGa2, was Ga3) 2.80 -0.64 -0.18", "O 129 (InGa3) 2.81 0.10 0.08", "Ga 34 (4 O, was 5 O) 2.82 0.22 0.03", "O 165 (InGa2) 2.98 -0.07 -0.06", "O 163 (InGa2) 3.02 -0.17 -0.28", "O 126 (In2Ga) 3.06 -0.77 -0.48", "Ga 36 (4 O) 3.08 -0.26 -0.11", "O 120 (InGa2) 3.27 -0.62 -0.10", "O 162 (Ga4) 3.38 -0.05 -0.05", "O 141 (InGa2) 3.46 -0.15 0.04", "O 100 (In2Ga) 3.69 -0.74 -0.15", "Ga 32 (5 O) 3.72 -0.41 -0.02", "In 17 (6 O) 3.76 -0.28 0.01", "In 1 (6 O, was 5 O) 3.79 0.01 -0.26", "In 12 (6 O) 3.86 -0.76 -0.19", "Ga 71 (5 O) 3.89 -0.20 -0.03", "Ga 56 (5 O) 3.90 0.02 0.00", "O 102 (InGa2) 3.91 -0.15 -0.35"]}, "initial-state_shifts_in_r²SCAN_of_the_cell's_108_O": {"mean_change_from_the_perfect_film_of_the_13_within_4_Å_eV": -0.19, "greatest_eV": {"here": 0.84, "at_the_same_sites_in_the_perfect_film": 0.63}, "number_over_+0.8_eV": {"here": 1, "at_the_same_sites_in_the_perfect_film": 0}}, "rough_addition_to_the_shifts_beside_the_defect_if_it_were_alone,_with_no_background_or_free_carriers,_as_a_point_charge_in_the_film's_calculated_static_permittivity_eV": -0.2, "mean_seconds_for_one_hole_on_16_vCPUs,_with_the_last_two_starting_from_r²SCAN's_orbitals": {"the start in PBEsol": 198, "r²SCAN": 296, "LAK": 401, "HSE06": 2684}, "run_times": ["r²SCAN ground state, with core levels and field gradients, in VASP, 2 runs (180 to 181 atoms): 533 to 673 s each on 16 vCPUs (AMD EPYC).", "single points with a core hole in r²SCAN, then LAK, then HSE06, in VASP, 2 runs (181 atoms): 3,393 to 3,768 s each on 16 vCPUs (AMD EPYC).", "LAK ground state, with core levels and field gradients, in VASP (181 atoms): 797 s on 16 vCPUs (Intel Xeon).", "HSE06 ground state, with core levels and field gradients, in VASP (181 atoms): 4,541 s on 16 vCPUs (AMD EPYC)."]}